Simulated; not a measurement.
{"formula": "Zr6O11", "space_group": "Pmm2", "property": "effective masses", "method": {"name": "r²SCAN without spin–orbit coupling or phonons, as the bare bands' conductivity masses, averaged over each edge's carriers at 300 K", "program": "The DFT code and BoltzTraP2 26.3.1"}, "notes": ["A carrier's mass is the harmonic mean over directions.", "The distance to the next band is the least at one k-point, among the states within 0.1 eV of the edge.", "Values are capped at 50 mₑ. A heavier mass is only rough, and the interpolation's noise can make it far too light.", "Coordinates of k are in the reciprocal axes of the conventional cell."], "caution": "Some of these results are doubtful; see the notes after them.", "values": {"electron_mass_mₑ": 1.8, "electron_masses_by_direction_mₑ": {"along b": 1.1, "along a": 1.3, "along c": "over 50"}, "electron_density_of_states_mass_mₑ": 3.4, "effective_density_of_conduction_states_at_300_K_per_cm3": 1.6e+20, "conduction_bottom_at": "near k = (0.5, 0.33, 0)", "distance_to_the_next_conduction_band_eV": 1.08, "hole_mass_mₑ": 1.7, "hole_masses_by_direction_mₑ": {"along a": 0.75, "along b": 2.6, "along c": "over 50"}, "hole_density_of_states_mass_mₑ": 2.4, "effective_density_of_valence_states_at_300_K_per_cm3": 9.3e+19, "valence_top_at": "zone-boundary point k = (0, 0.5, 0.5)", "distance_to_the_next_valence_band_eV": "over 3"}, "structure": {"cell": {"a": 3.587, "b": 3.604, "c": 15.612}, "sites": [["Zr", "1a", 0, 0, 0], ["Zr", "1a", 0, 0, 0.3313], ["Zr", "1a", 0, 0, 0.6645], ["Zr", "1d", 0.5, 0.5, 0.1665], ["Zr", "1d", 0.5, 0.5, 0.4969], ["Zr", "1d", 0.5, 0.5, 0.8319], ["O", "1b", 0, 0.5, 0.0655], ["O", "1b", 0, 0.5, 0.2337], ["O", "1b", 0, 0.5, 0.3972], ["O", "1b", 0, 0.5, 0.5641], ["O", "1b", 0, 0.5, 0.7311], ["O", "1b", 0, 0.5, 0.8984], ["O", "1c", 0.5, 0, 0.1046], ["O", "1c", 0.5, 0, 0.4311], ["O", "1c", 0.5, 0, 0.5989], ["O", "1c", 0.5, 0, 0.7669], ["O", "1c", 0.5, 0, 0.9351]], "relaxed_in": "r²SCAN", "starting_structure": "a calculated one from the Alexandria database"}, "ground_state": {"method": "r²SCAN", "program": "dft", "energy_above_hull_meV_per_atom": 82, "magnetic_order": "none"}, "notes_on_the_results": {"notes": ["Electrons, whose edge lies at a point near k = (0.5, 0.33, 0): 1.14 mₑ along b, 1.27 along a and over 100000 along c, with a harmonic mean of 1.80. Their density-of-states mass, with all bands and valleys, is 3.41 mₑ. At the edge's own wavevector, the next band lies 1.32 eV higher. Among the states within 0.1 eV of the edge, that vertical distance falls to about 1.08 eV.", "Holes, whose edge lies at the zone-boundary point k = (0, 0.5, 0.5): 0.75 mₑ along a, 2.58 along b and 3100 along c, with a harmonic mean of 1.74. Their density-of-states mass, with all bands and valleys, is 2.40 mₑ. At the edge's own wavevector, the next band lies 3.73 eV lower. Among the states within 0.1 eV of the edge, that vertical distance falls to about 3.55 eV.", "The gap of these bands, 0.68 eV, is well under HSE06's with spin–orbit coupling, 1.15, so their edges may be other states than the real ones, or have other shapes.", "The remaining notes are on the crystal's structure and ground state.", "Learned potentials relaxed some other structures of this formula and put them higher, and DFT didn't calculate them, so one may still be lower.", "At its size, the gap in r²SCAN is typically 20 to 40% too narrow, by our tests, and can be under half the real one."], "on_the_method": {"known_error": "These bands' gap is far from HSE06's, which our tests don't cover, and a light band's mass can then be off by a factor of two or more."}}, "run_times": {"this_property": ["r²SCAN single point with band energies, 5 runs (17 atoms, 140 k-points): from 13 s (bands at 60 k-points) to 19 s (bands at 320 k-points) on 16 vCPUs (AMD EPYC), summing to 82 s.", "r²SCAN single point with band energies (17 atoms, 140 k-points, bands at 1 k-point): 17 s on 4 vCPUs (AMD EPYC).", "BoltzTraP2, band interpolation and Boltzmann transport (17 atoms, 3 bands, 486 irreducible k-points): 3 s on 4 vCPUs (Intel Xeon).", "Together these used 23 vCPU-minutes."]}}